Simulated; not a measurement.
{"reaction": "Zr(NMe2)(OMe)3 → Zr(OMe)3 + NMe2", "what": "Loss of NMe2 from (dimethylamido)trimethoxozirconium as a radical, in the gas", "ligands": {"NMe2": "dimethylamido", "OMe": "methoxo"}, "about": "Each species is calculated as one uncharged molecule in vacuum, in its lowest form found, whatever its form in a real solid, liquid or vapour. Molecules are chosen to fill series, and some have never been made.", "series": ["Loss of NMe2 from M(NMe2)(OMe)3 as a radical, in the gas", "Loss of X from Zr(OMe)3X as a radical, in the gas", "Loss of NMe2 from Zr(NMe2)Z3 as a radical, in the gas", "Loss of NMe2 from Zr(NMe2)ₙ(OMe)₄₋ₙ as a radical, in the gas"], "method": {"program": "The DFT code, in Gaussian basis sets, with all electrons and scalar relativity (X2C).", "structures": "Shapes, conformers and spins were searched with the learned potential OrbMol-v2. The lowest few of each spin were then relaxed in PBE0-D3(BJ), which also gave the harmonic vibrations. That used x2c-TZVPPall on C and H, and the energies' basis on other atoms.", "energies": "Single points on those structures, each with a search for lower electronic states, in x2c-TZVPPall (quadruple zeta from K on) with added diffuse functions, and with no counterpoise correction. Open shells are unrestricted, and so is a singlet where that lowers it. Each species has the spin that is lowest in ωB97M-V, which is the main method. ωB97M(2) is a double hybrid. Its second-order term can fail badly for a partly filled d shell, above all in the first row.", "CCSD(T)": "On restricted Hartree–Fock orbitals, in x2c-TZVPPall, plus MP2's change on going to x2c-QZVPPall with added diffuse functions. Hf to Hg instead have cc-pwCVTZ-PP and cc-pwCVQZ-PP, with core potentials. The valence is correlated, with any shells just under it, and the rest is frozen. It isn't extrapolated to a complete basis.", "thermal_terms": "An ideal gas at 1 bar, of rigid rotors with PBE0-D3(BJ)'s unscaled harmonic vibrations. The entropy of modes under about 100 cm⁻¹ is damped by Grimme's formula. Only one conformer counts, so entropies and free energies of floppy molecules are rough. All the methods share these terms, and the spin–orbit shift.", "charges_and_bond_orders": "Intrinsic charges and spin populations come from the DFT code's own form of intrinsic atomic orbitals, and bond orders are Wiberg–Mayer indices in similar orbitals.", "spin_orbit_coupling": "Its shift is that of self-consistent two-component PBE0, in a triple-zeta basis with spin–orbit core potentials on heavy atoms. A light degenerate radical has its first-order lowering instead, and a free F, Cl or Br atom has its hydride's shift plus that lowering (an atom's from the DFT code's built-in PBE atom)."}, "check_against_measurements": "This reaction counts as unchecked, as the check had too few cases like it. On 30 measured transition metals' bond enthalpies (nearly all to F, Cl or methyl, and none of them to Zr or Hf), ωB97M-V is off by a mean of 18 kJ/mol (4.8%), and passes the marks that were set beforehand.", "check_of_the_search": "Of 139 random reactions that were searched again, with 2.5 times the effort and other random starts, 0 of 263 species and 2 of 32 saddles came out over 4 kJ/mol lower. The largest fall in a barrier was 41 kJ/mol (13%). The reaction enthalpies moved by a mean of 0.1 kJ/mol (0.04%). That leaves out 1 whose repeat hadn't ended.", "products_less_reactants": {"enthalpy_at_298_K_kJ_per_mol": {"ωB97M-V": 351.2, "PBE0-D3(BJ)": 338.9, "r²SCAN-D4": 328.5, "ωB97M(2)": 354.2, "CCSD(T)": 356.7}, "agreement": "The 5 values agree on its sign. They span 28 kJ/mol, or 8% of ωB97M-V's.", "its_parts_kJ_per_mol": {"ωB97M-V electronic energy": 360.9, "spin–orbit shift": 0.0, "PBE0-D3(BJ) zero-point energy": -10.6, "heating to 298 K": 1.0}, "PBE0-D3(BJ)_entropy_at_298_K_J_per_mol_K": 180, "ωB97M-V_Gibbs_energy_at_1_bar_kJ_per_mol": {"298 K": 298, "500 K": 259, "700 K": 221}, "D3(BJ)_dispersion's_part_of_PBE0's_value_kJ_per_mol": 14.6}, "the_broken_bond_in_PBE0-D3(BJ)": {"ligand": "NMe2", "distances_Å": {"Zr–N": 2.045}, "bond_order": 0.93, "relaxed_force_constant_N_per_m": 289, "ligand's_intrinsic_charge_e": -0.36, "ligand's_Bader_charge_e": -0.59, "electronic_energy_to_part_the_unrelaxed_fragments_kJ_per_mol": 375, "their_relaxation_afterwards_kJ_per_mol": {"the rest": -25, "the ligand": -1}}, "ceilings_on_the_rate": {"method": "A rough ceiling, as no path was searched: the equilibrium constant, times the rate at which the two products would rejoin if every collision of hard spheres 5 Å across did so, and at most kT/h. A barrier to rejoining, a change of spin or the need to line up makes the real rate lower, perhaps by powers of ten. It's the forward rate alone, in the high-pressure limit, so a small molecule at a reactor's pressure can be far slower, and a surface far faster. The rates aren't checked against measurements, and an error of 10 kJ/mol changes one 8-fold at 300 °C. The methods share their entropies, whose error can be tenfold too, and isn't in the spread.", "200 °C": {"log10_of_the_rate_per_s": {"ωB97M-V": -19.3, "PBE0-D3(BJ)": -18.0, "r²SCAN-D4": -16.8, "ωB97M(2)": -19.7, "CCSD(T)": -19.9}, "spread_across_methods_in_powers_of_ten": 3.1, "in_ωB97M-V": {"set_by": "the products' parting", "ΔH_kJ_per_mol": 349, "log10_of_the_prefactor_of_exp(−ΔH/RT)_per_s": 19.2}}, "300 °C": {"log10_of_the_rate_per_s": {"ωB97M-V": -12.6, "PBE0-D3(BJ)": -11.4, "r²SCAN-D4": -10.5, "ωB97M(2)": -12.8, "CCSD(T)": -13.1}, "spread_across_methods_in_powers_of_ten": 2.6, "in_ωB97M-V": {"set_by": "the products' parting", "ΔH_kJ_per_mol": 348, "log10_of_the_prefactor_of_exp(−ΔH/RT)_per_s": 19.2}}, "400 °C": {"log10_of_the_rate_per_s": {"ωB97M-V": -7.8, "PBE0-D3(BJ)": -6.8, "r²SCAN-D4": -6.0, "ωB97M(2)": -8.0, "CCSD(T)": -8.2}, "spread_across_methods_in_powers_of_ten": 2.2, "in_ωB97M-V": {"set_by": "the products' parting", "ΔH_kJ_per_mol": 347, "log10_of_the_prefactor_of_exp(−ΔH/RT)_per_s": 19.1}}}, "species": [{"species": "Zr(NMe2)(OMe)3", "name": "(dimethylamido)trimethoxozirconium", "formula": "C5H15NO3Zr", "spin": "singlet", "starts_relaxed": {"by the learned potential": 32, "by DFT, until clearly higher": 2}, "in_PBE0-D3(BJ)": {"bonds_to_the_centre": [{"ligand": "NMe2", "count": 1, "distances_Å": {"Zr–N": 2.045}, "bond_order": 0.93, "relaxed_force_constant_N_per_m": 289, "ligand's_intrinsic_charge_e": -0.36}, {"ligand": "OMe", "count": 3, "distances_Å": {"Zr–O": 1.929}, "bond_order": 0.96, "relaxed_force_constant_N_per_m": 358, "ligand's_intrinsic_charge_e": -0.4}], "angles_degrees": {"N–Zr–O": [107, 110], "O–Zr–O": [109, 115]}, "centre's_charge_e": {"intrinsic": 1.56, "Bader": 2.58}, "dipole_moment_D": 0.43, "highest_filled_level_eV": -5.91, "orbital_gap_eV": 5.62, "zero_point_energy_kJ_per_mol": 538.0, "entropy_at_298_K_J_per_mol_K": 569, "strongest_harmonic_infrared_bands_[cm⁻¹,km/mol]": [[1208, 1068], [1216, 297], [2966, 264], [3000, 483], [3065, 235]], "atoms_Å": "Zr 0.000 0.000 0.000; C 1.489 -2.436 -1.184; N 0.979 -1.795 0.001; C 1.281 -2.537 1.199; H 1.071 -3.446 -1.310; H 1.231 -1.862 -2.078; H 2.584 -2.538 -1.157; H 0.869 -2.039 2.080; H 2.365 -2.644 1.354; H 0.855 -3.550 1.166; C -2.072 0.202 2.566; O -1.193 -0.014 1.517; H -1.797 1.099 3.131; H -2.064 -0.649 3.255; H -3.096 0.331 2.199; C -1.528 0.492 -2.887; O -0.865 0.156 -1.717; H -2.606 0.334 -2.785; H -1.360 1.543 -3.146; H -1.172 -0.123 -3.720; C 2.377 2.261 0.361; O 1.272 1.441 0.207; H 3.300 1.675 0.424; H 2.471 2.951 -0.485; H 2.292 2.859 1.276"}}, {"species": "Zr(OMe)3", "name": "trimethoxozirconium", "formula": "C3H9O3Zr", "spin": "doublet", "⟨S²⟩_in_ωB97M-V": 0.751, "starts_relaxed": {"by the learned potential": 32, "by DFT, until clearly higher": 1}, "in_PBE0-D3(BJ)": {"bonds_to_the_centre": [{"ligand": "OMe", "count": 3, "distances_Å": {"Zr–O": 1.922}, "bond_order": 0.99, "relaxed_force_constant_N_per_m": 376, "ligand's_intrinsic_charge_e": -0.39}], "angles_degrees": {"O–Zr–O": [120]}, "centre's_charge_e": {"intrinsic": 1.18, "Bader": 2.04}, "centre's_intrinsic_spin_population": 1.05, "dipole_moment_D": 0.02, "highest_filled_level_eV": -4.37, "orbital_gap_eV": 3.2, "zero_point_energy_kJ_per_mol": 324.6, "entropy_at_298_K_J_per_mol_K": 470, "strongest_harmonic_infrared_bands_[cm⁻¹,km/mol]": [[526, 232], [1181, 38], [1207, 1422], [3007, 354], [3076, 207]], "atoms_Å": "Zr 0.000 0.000 0.000; C -3.122 -0.926 0.592; O -1.811 -0.550 0.332; H -3.511 -0.404 1.472; H -3.182 -2.003 0.779; H -3.768 -0.691 -0.260; C 1.461 -0.836 -2.849; O 0.862 -0.477 -1.650; H 1.580 0.039 -3.496; H 0.855 -1.576 -3.383; H 2.452 -1.267 -2.674; C 1.647 1.797 2.238; O 0.945 1.039 1.312; H 1.871 1.204 3.130; H 1.061 2.669 2.547; H 2.593 2.152 1.817"}}, {"species": "NMe2", "name": "dimethylaminyl radical", "formula": "C2H6N", "smiles": "C[N]C", "spin": "doublet", "⟨S²⟩_in_ωB97M-V": 0.754}], "run_times": ["search over shapes, conformers and spins, with the learned potential OrbMol-v2, 3 runs (9 to 25 atoms): 11 to 194 s each on 4 vCPUs (AMD EPYC).", "PBE0-D3(BJ) relaxations and vibrations, in the DFT code (25 atoms): 346 s on 16 vCPUs (AMD EPYC).", "single points in four functionals, with PBE0's charges and bond orders, in the DFT code (25 atoms): 139 s on 16 vCPUs (AMD EPYC).", "PBE0-D3(BJ) relaxations and vibrations, in the DFT code (16 atoms): 295 s on 8 vCPUs (AMD EPYC).", "single points in four functionals, with PBE0's charges and bond orders, in the DFT code (16 atoms): 196 s on 8 vCPUs (AMD EPYC).", "PBE0-D3(BJ) relaxations and vibrations, in the DFT code (9 atoms): 16 s on 4 vCPUs (AMD EPYC).", "single points in four functionals, with PBE0's charges and bond orders, in the DFT code (9 atoms): 31 s on 4 vCPUs (AMD EPYC).", "PBE0 single points without and with spin–orbit coupling, in the DFT code (25 atoms): 22 s on 8 vCPUs (AMD EPYC).", "CCSD(T) in a triple-zeta basis, and MP2 in a quadruple-zeta one, in the DFT code (25 atoms): 37 s on one H200.", "PBE0 single points without and with spin–orbit coupling, in the DFT code, 2 runs (9 to 16 atoms): 23 to 193 s each on 4 vCPUs (AMD EPYC).", "CCSD(T) in a triple-zeta basis, and MP2 in a quadruple-zeta one, in the DFT code, in which at least one calculation stopped for want of memory (16 atoms): 143 s on 16 vCPUs (AMD EPYC).", "CCSD(T) in a triple-zeta basis, and MP2 in a quadruple-zeta one, in the DFT code (16 atoms): 980 s on 32 vCPUs (AMD EPYC).", "CCSD(T) in a triple-zeta basis, and MP2 in a quadruple-zeta one, in the DFT code (9 atoms): 28 s on 8 vCPUs (AMD EPYC).", "PBE0-D3(BJ) single points of the two unrelaxed fragments, in the DFT code (16 atoms): 24 s on 8 vCPUs (AMD EPYC)."]}